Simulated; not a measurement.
{"formula": "Pt3Au2In8", "space_group": "Cmmm", "property": "plasma frequency and Fermi velocity", "method": {"name": "r²SCAN", "program": "The DFT code and BoltzTraP2 26.3.1", "known_error": "In our tests on 28 metals, its plasma frequencies missed the measured ones by 13% in the median and were mostly too high, most of all in the magnets Fe and FeSn, at 1.7 and 2.6 times the measured."}, "notes": ["BoltzTraP2 interpolated the bands from 336 irreducible k-points. The sums over the Fermi surface are at 300 K, without spin–orbit coupling. The plasma frequency is Drude's, unscreened. All electrons are taken to have one mean free path λ, which isn't calculated. Correlations that make electrons heavier are left out."], "structure": {"cell": {"a": 9.245, "b": 13.057, "c": 4.607}, "sites": [["Pt", "2a", 0, 0, 0], ["Pt", "4h", 0.2536, 0, 0.5], ["Au", "4i", 0, 0.254, 0], ["In", "4j", 0, 0.1264, 0.5], ["In", "4j", 0, 0.3798, 0.5], ["In", "8p", 0.246, 0.3768, 0]], "relaxed_in": "r²SCAN", "starting_structure": "a calculated one from the Alexandria database"}, "values": {"plasma_frequency_eV": 5.65, "rms_fermi_velocity_1e5_m_per_s": 8.98, "resistivity_times_mean_free_path_1e-16_ohm_m2": 14.7, "lowest_plasma_frequency_eV": 5.26, "highest_plasma_frequency_eV": 6.25, "resistivity_times_mean_free_path_along_best_axis_1e-16_ohm_m2": 12.4, "resistivity_times_mean_free_path_along_worst_axis_1e-16_ohm_m2": 16.5}, "ground_state": {"method": "r²SCAN", "program": "dft", "energy_above_hull_meV_per_atom": 84, "magnetic_order": "none"}, "notes_on_the_results": {"notes": ["The plasma frequency is 6.25 eV along c, 5.38 along b and 5.26 along a, with a root mean square of 5.65. On their own k-mesh, these sums have 0.32 states per eV and atom at the Fermi level.", "The resistivity times λ is 12.4 × 10⁻¹⁶ Ω m² along c, 15.7 along b and 16.5 along a, with a harmonic mean of 14.7."]}, "run_times": {"this_property": ["r²SCAN single point with band energies, 5 runs (13 atoms, 144 k-points): from 13 s (bands at 336 k-points) to 45 s (bands at 320 k-points) on 16 vCPUs, summing to 2.0 min.", "BoltzTraP2, band interpolation and Boltzmann transport, 3 runs (13 atoms, 7 bands): from 11 s (128 irreducible k-points) to 13 s (54 irreducible k-points) on 4 vCPUs (AMD EPYC), summing to 35 s.", "Together these used 35 vCPU-minutes."]}}